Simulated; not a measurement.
{"formula": "Mg4AuSn", "space_group": "R-3m", "property": "Bader charges", "method": {"name": "r²SCAN, with Bader's analysis of the density", "program": "our DFT code", "known_error": "In our tests on over 100 crystals, our DFT code's and VASP's mean charges of an element differed by 0.01 e in the median, and by about 0.3 e at most, in perchlorates, where our DFT code's match a calculation with all the electrons."}, "notes": ["A Bader charge is not an oxidation state: in a salt it's usually smaller, and in an alloy it also counts how the atoms share the space.", "Our own script averages the atoms' charges, and gives any maximum of the density on a bond between two like atoms of a non-metal or metalloid to those atoms.", "Electrons between the atoms, as in an electride, count as an atom's unless the density has a maximum there.", "The values leave out spin–orbit coupling."], "values": {"mean_charges_e": {"Mg": 1.48, "Au": -3.13, "Sn": -2.8}, "mean_basin_volumes_Å3": {"Mg": 8.2, "Au": 53.0, "Sn": 56.9}}, "structure": {"cell": {"a": 4.648, "c": 22.868}, "sites": [["Mg", "6c", 0, 0, 0.1196], ["Mg", "6c", 0, 0, 0.3697], ["Au", "3a", 0, 0, 0], ["Sn", "3b", 0, 0, 0.5]], "relaxed_in": "r²SCAN", "starting_structure": "a calculated one from the Alexandria database"}, "ground_state": {"method": "r²SCAN", "program": "our DFT code", "energy_above_hull_meV_per_atom": 61, "magnetic_order": "none"}, "notes_on_the_results": {"notes": ["The remaining notes are on the crystal's structure and ground state.", "Another structure of this formula, one from Alexandria in space group Pnma, lies 19 meV per atom below the crystal."]}, "run_times": {"this_property": ["Our DFT code, r²SCAN single point with Bader charges (6 atoms, 784 k-points): 11 s on 4 vCPUs (Intel Xeon)."]}}